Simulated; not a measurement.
{"formula": "HfPd7As2", "space_group": "I4/mmm", "property": "plasma frequency and Fermi velocity", "method": {"name": "r²SCAN", "program": "The DFT code and BoltzTraP2 26.3.1", "known_error": "In our tests on 28 metals, its plasma frequencies missed the measured ones by 13% in the median and were mostly too high, most of all in the magnets Fe and FeSn, at 1.7 and 2.6 times the measured."}, "notes": ["BoltzTraP2 interpolated the bands from 918 irreducible k-points. The sums over the Fermi surface are at 300 K, without spin–orbit coupling. The plasma frequency is Drude's, unscreened. All electrons are taken to have one mean free path λ, which isn't calculated. Correlations that make electrons heavier are left out."], "structure": {"cell": {"a": 4.057, "c": 19.941}, "sites": [["Hf", "2a", 0, 0, 0], ["Pd", "2b", 0, 0, 0.5], ["Pd", "4d", 0, 0.5, 0.25], ["Pd", "8g", 0, 0.5, 0.0979], ["As", "4e", 0, 0, 0.3258]], "relaxed_in": "r²SCAN", "starting_structure": "a calculated one from the Alexandria database"}, "values": {"plasma_frequency_eV": 3.75, "rms_fermi_velocity_1e5_m_per_s": 4.46, "resistivity_times_mean_free_path_1e-16_ohm_m2": 16.7, "lowest_plasma_frequency_eV": 3.07, "highest_plasma_frequency_eV": 4.05, "resistivity_times_mean_free_path_along_best_axis_1e-16_ohm_m2": 14.0, "resistivity_times_mean_free_path_along_worst_axis_1e-16_ohm_m2": 27.1}, "ground_state": {"method": "r²SCAN", "program": "dft", "energy_above_hull_meV_per_atom": 11, "magnetic_order": "none"}, "notes_on_the_results": {"notes": ["The plasma frequency is 4.05 eV in the ab plane and 3.07 along c, with a root mean square of 3.75. On their own k-mesh, these sums have 0.45 states per eV and atom at the Fermi level.", "The resistivity times λ is 14.0 × 10⁻¹⁶ Ω m² in the ab plane and 27.1 along c, with a harmonic mean of 16.7."]}, "run_times": {"this_property": ["r²SCAN single point with band energies (10 atoms, 256 k-points, bands at 60 k-points): 23 s on 4 vCPUs (AMD EPYC).", "r²SCAN single point with band energies, 6 runs (10 atoms, 256 k-points): from 12 s (bands at 320 k-points) to 43 s (bands at 918 k-points) on 16 vCPUs (AMD EPYC), summing to 2.1 min.", "BoltzTraP2, band interpolation and Boltzmann transport, 4 runs (10 atoms, 5 bands): from 4 s (60 irreducible k-points) to 9 s (918 irreducible k-points) on 4 vCPUs (Intel Xeon), summing to 23 s.", "Together these used 36 vCPU-minutes."]}}